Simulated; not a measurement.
{"what": "The passage of one CH₄ molecule from the gas through graphene with no defect.", "series": ["Gases through graphene with no defect (the gas changes)", "CH₄ through openings in graphene (the opening changes)", "CH₄ through sheets with no defect (the sheet changes)"], "method": "Plane-wave PAW DFT in VASP 6.6.1, with Gaussian smearing of 0.05 eV, and a correction of the energy for the cell's dipole. Structures, and every value that names no other method, are from r²SCAN+rVV10 on a shifted 2×2 k-mesh, at its own lattice constant. Structures, paths and vibrations are on quicker settings (450 eV, coarser grids and softer datasets), and the values under energies are single points at 500 eV. At each minimum and top the next lower total moment was tried too. So was the next higher, if the free guest and the empty sheet have that much, if moments were opposed, or if the gap for turning a spin was under 1.2 eV. Where a low-lying state had two or more unpaired electrons on separate atoms, one start with those opposed was tried as well. The values of HSE06+D3(BJ), rev-vdW-DF2, RPBE+D3(0) are single points at those structures, from r²SCAN+rVV10's lowest spin state and any of another total within 0.4 eV, and not their own minima or saddles. D3 is added by the library dftd3, with no three-body term. Each value under energies includes the change that r²SCAN+rVV10 gave on a shifted 4×4 k-mesh. The periodic cell is neutral, with one guest, and the sheet free-standing, with no substrate or field. Spin is collinear, with no spin–orbit coupling. Energies are static, with no zero-point or thermal terms, except where they say so.", "search": "The learned potential PET-MAD-S 1.6 proposed the structures. It relaxed the gas from 36 random places and turns within the sheet, each at a fixed height and within 1.9 Å of the cell's middle, and from ten above it. From 0 of the lowest of those in which the gas and the sheet stayed whole, it pulled the gas out to both sides, which gave no whole way through. Minima were relaxed in r²SCAN+rVV10 with every atom free and the cell fixed. No way was tried on which the gas comes out in pieces or changes atoms with the sheet, and reactions weren't searched for, so a lower route or minimum may exist.", "lab_check": "This kind missed four of its five marks against measurements, in r²SCAN+rVV10, one of them only for want of two rates. The barriers out of bilayer silica's cage for Ar, Kr and Xe are 1% under, 11% over and 22% over those that we infer from release temperatures on Ru (Zhong et al., Adv. Funct. Mater. 29, 1806583), so their rise from Ar to Xe is 57% too steep. Ten wells on graphene are 19% deeper in all than values scaled from graphite's, and neon's twice as deep. Three wells' heights are within 4%. Of twelve measured limits on rates through perfect sheets, ten are met, and for two we have no rate. We found no measured barrier for a known vacancy, boundary or hole, so those are unchecked.", "known_errors": "The search can miss a lower path or minimum. Eight random cases were searched again, harder and from another seed: seven gave the same within 2 meV, and one a top 16% higher. In cells 1.8 times as large, three cases on graphene and h-BN had tops and wells within 7%. The other functionals are at the main one's lattice constant, so part of their spread is strain. In graphene and h-BN, RPBE gains about 0.8 eV for each Å by which the sheet's bonds lengthen in all, which can be most of a low barrier, and rev-vdW-DF2 a third of that. On the chalcogenides that turns the relaxations' noise into up to 0.01 eV, or all of helium's well. ", "definitions": "Energies count from the free, relaxed gas and the empty sheet, unless they say otherwise. The path runs from above the sheet to below it. A height is that of the gas's centre of mass over the sheet's middle plane, as that lies about the opening. A well is a minimum in which the gas is whole, and none of its atoms lies within 1.2 times their covalent radii's sum of one of the sheet's. A minimum that fails that test counts as bonded, but for a noble gas's. The energy that is simply called the well's is that of the lowest before the path's first hump, or where the faces are alike, of any deeper one after its last, whose mirror image would come first. One within the opening is any between the first and last humps, and can lie outside the sheet. The contacts are the shortest, and the tightest for the atoms' covalent radii, and needn't be whole shells. An element's widening is the mean move, away from the gas and within the sheet's plane, of its atom that is nearest to the gas and any up to 0.3 Å further.", "empty_sheet": {"cell": "C72", "lattice_constant_A": 2.456, "faces_are_alike": true, "widest_straight_channel_radius_to_the_nuclei_A": 1.42, "buckling_A": 0.02, "cell_moment_muB": 0}, "free_gas": {"bonds_A": ["C–H 1.090", "C–H 1.090", "C–H 1.090", "C–H 1.090"], "moment_muB": 0}, "outcome": "There is no barrier to give, as the learned potential found no way on which the gas came through whole and left the sheet's atoms in their places. DFT didn't test that.", "energies": {"well_over_the_free_gas_eV": {"r²SCAN+rVV10": -0.137, "HSE06+D3(BJ)": -0.144, "rev-vdW-DF2": -0.136, "RPBE+D3(0)": -0.141}}, "agreement": {"well_over_the_free_gas": "The 4 functionals span 0.008 eV (6% of r²SCAN+rVV10's value), and agree on the sign."}, "well": {"height_A": 3.34, "own_bonds_A": ["C–H 1.091", "C–H 1.091", "C–H 1.091", "C–H 1.090"], "closest_contacts_A": ["C to C 3.38", "C to C 3.57", "C to C 3.58", "H to C 3.14", "H to C 3.15", "H to C 3.16"], "bader_charge_e": 0.0, "largest_move_of_a_sheet_atom_A": 0.03, "cell_moment_muB": 0}, "structures": {"about": "Cartesian positions in Å, from r²SCAN+rVV10, of the guest and then of 24 of the sheet's atoms about its way.", "cell": [[14.737, 0.0, 0.0], [-7.368, 12.762, 0.0], [0.0, 0.0, 14.0]], "empty": ["C 0.00 1.42 0.00", "C 1.23 0.71 0.01", "C 0.00 2.84 0.00", "C 2.46 -2.84 0.00", "C 3.68 -3.55 0.00", "C 1.23 -0.71 0.01", "C 2.46 -1.42 0.01", "C 2.46 1.42 0.01", "C 3.68 0.71 0.01", "C 2.46 2.84 0.01", "C 3.68 -0.71 0.01", "C -3.68 0.71 0.00", "C -1.23 -4.96 0.00", "C -2.46 -2.84 0.00", "C -1.23 -3.55 0.00", "C -3.68 -0.71 0.00", "C -2.46 -1.42 0.00", "C -2.46 1.42 0.00", "C -1.23 0.71 0.00", "C 1.23 -4.96 0.00", "C 0.00 -2.84 0.01", "C 1.23 -3.55 0.00", "C -1.23 -0.71 0.00", "C 0.00 -1.42 0.01"], "well": ["C 0.39 -1.62 3.33", "H -0.55 -2.07 3.00", "H 0.42 -0.57 3.02", "H 1.23 -2.15 2.88", "H 0.46 -1.68 4.42", "C 0.00 1.42 -0.01", "C 1.23 0.71 -0.01", "C 0.00 2.84 0.00", "C 2.46 -2.84 -0.01", "C 3.68 -3.55 0.00", "C 1.23 -0.71 -0.02", "C 2.46 -1.42 -0.01", "C 2.46 1.42 0.00", "C 3.68 0.71 0.00", "C 2.46 2.84 0.00", "C 3.68 -0.71 0.00", "C -3.68 0.71 0.00", "C -1.23 -4.96 0.00", "C -2.46 -2.84 0.00", "C -1.23 -3.54 -0.01", "C -3.68 -0.71 0.00", "C -2.46 -1.42 -0.01", "C -2.46 1.42 0.00", "C -1.23 0.71 -0.01", "C 1.23 -4.96 -0.01", "C 0.00 -2.84 -0.02", "C 1.23 -3.54 -0.01", "C -1.23 -0.71 -0.01", "C 0.00 -1.42 -0.02"]}, "run_times": ["r²SCAN+rVV10 relaxations of the perfect sheet's unit in VASP, at eight lattice constants (2 atoms): 292 s on 8 vCPUs (AMD EPYC).", "r²SCAN+rVV10 relaxation in VASP, with any trials of other spin states, 2 runs (72 to 77 atoms): 331 to 353 s each on 16 vCPUs (AMD EPYC, Intel Xeon).", "r²SCAN+rVV10 relaxation in VASP, with any trials of other spin states (5 atoms): 128 s on 8 vCPUs (AMD EPYC).", "a search for resting places and paths, by the learned potential PET-MAD-S 1.6 (77 atoms): 491 s on 8 vCPUs (AMD EPYC).", "single points in VASP, with any trials of other spin states, by r²SCAN+rVV10, rev-vdW-DF2, RPBE+D3(0), 2 runs (72 to 77 atoms): 2,871 to 4,403 s each on 16 vCPUs (AMD EPYC, Intel Xeon).", "single points in VASP, with any trials of other spin states, by r²SCAN+rVV10, HSE06+D3(BJ), 2 runs (72 to 77 atoms): 1,549 to 2,359 s each on 32 vCPUs (AMD EPYC).", "the guest's vibrations by finite differences, in r²SCAN+rVV10, in VASP (5 atoms): 1,529 s on 8 vCPUs (AMD EPYC).", "single points in VASP, with any trials of other spin states, by r²SCAN+rVV10, rev-vdW-DF2, RPBE+D3(0) (5 atoms): 276 s on 8 vCPUs (AMD EPYC).", "single points in VASP, with any trials of other spin states, by r²SCAN+rVV10, HSE06+D3(BJ) (5 atoms): 121 s on 8 vCPUs (Intel Xeon).", "single points in VASP, with any trials of other spin states, by r²SCAN+rVV10 (5 atoms): 59 s on 8 vCPUs (Intel Xeon)."]}